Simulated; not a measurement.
{"formula": "Fr2PuBr6", "space_group": "Fm-3m", "property": "a calculation that gave no result", "of": {"calculation": "a fit to the energies of spin orders", "settings": {"transition": "Néel"}}, "method": {"name": "a fit to the energies of spin orders, for the crystal as relaxed in r²SCAN+U (U = 1 eV on Pu)", "program": "The DFT code for the ground state"}, "notes": ["The remaining notes are on the crystal's structure and ground state.", "Nearly all the compounds of Fr from which the hull is built are copies of like elements' compounds, so a missing competing phase is likelier than usual.", "r²SCAN+U can choose the wrong magnetic order, or give one to a crystal that really has none."], "caution": "The crystal's structure or ground state is in some doubt; see the notes after the results.", "structure": {"cell": {"a": 11.285}, "sites": [["Fr", "8c", 0.25, 0.25, 0.25], ["Pu", "4a", 0, 0, 0], ["Br", "24e", 0.2449, 0, 0]], "relaxed_in": "r²SCAN+U (U = 1 eV on Pu)", "starting_structure": "a guess, made by putting other elements into another crystal's structure, with its cell estimated from like compounds, by learned potentials and a fit to DFT's volumes"}, "ground_state": {"method": "r²SCAN+U", "program": "dft", "energy_above_hull_meV_per_atom": 0, "magnetic_order": "antiferromagnetic"}, "notes_on_the_results": {"notes": ["The script that sets up and analyses its runs stopped with an error, which tells nothing about the crystal or the program.", "The remaining notes are on the crystal's structure and ground state.", "The ground state's moments on plutonium are the spins alone, without the orbital moments that spin–orbit coupling brings. The real moments on plutonium, and their order, may be quite different, or they may vanish.", "The spins lie 7.9 Å or more apart and hardly couple, so they would be paramagnetic at all but the lowest temperatures.", "An order of the f orbitals strains the crystal by up to 1.0% and shifts atoms by up to 0.03 Å, which is averaged out in the structure that is given."]}, "run_times": {"this_calculation": ["r²SCAN+U single point, 4 runs (18 atoms, spin-polarised): from 91 s (16 k-points) to 3.4 min (18 k-points) on 4 vCPUs (Intel Xeon), summing to 9.3 min.", "r²SCAN+U single point, 4 runs (36 atoms, 9 k-points, spin-polarised): 83 s to 2.6 min each on 16 vCPUs (Intel Xeon), summing to 7.9 min.", "UppASD, classical Heisenberg Monte Carlo temperature scan with the model's ground state, unfinished (2 spins and 12 couplings per cell, supercells of some thousands of spins): 31 s on 16 vCPUs (Intel Xeon).", "Together these used 2.9 vCPU-hours."]}}